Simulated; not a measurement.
{"formula": "YTeF", "space_group": "P4/nmm", "property": "effective masses", "method": {"name": "r²SCAN without spin–orbit coupling or phonons, as the bare bands' conductivity masses, averaged over each edge's carriers at 300 K", "program": "The DFT code and BoltzTraP2 26.3.1", "known_error": "In our tests against HSE06 with spin–orbit coupling, r²SCAN's mean masses were 8% off for the electrons of 12 semiconductors and 13% off for the holes of nine, which were mostly too light."}, "notes": ["A carrier's mass is the harmonic mean over directions.", "The distance to the next band is the least at one k-point, among the states within 0.1 eV of the edge.", "Spin–orbit coupling on its heavy atoms can change the masses markedly.", "Spin–orbit coupling splits a degenerate valence top, and can make the holes' density-of-states mass lighter.", "The remaining notes are on the crystal's structure and ground state.", "The gap in r²SCAN is typically 20 to 30% too narrow, by our tests.", "With spin–orbit coupling a gap in r²SCAN is usually too narrow, so it needn't be nearer the real one than the gap without."], "caution": "The crystal's structure or ground state is in some doubt; see the notes after the results.", "structure": {"origin_choice": 2, "cell": {"a": 3.892, "c": 9.146}, "sites": [["Y", "2c", 0.25, 0.25, 0.1624], ["Te", "2c", 0.25, 0.25, 0.6824], ["F", "2a", 0.75, 0.25, 0]], "relaxed_in": "r²SCAN", "starting_structure": "a calculated one from the Alexandria database"}, "values": {"electron_mass_mₑ": 0.35, "electron_masses_by_direction_mₑ": {"in the ab plane": 0.24, "along c": 22}, "electron_density_of_states_mass_mₑ": 0.77, "effective_density_of_conduction_states_at_300_K_per_cm3": 1.7e+19, "conduction_bottom_at": "Γ", "distance_to_the_next_conduction_band_eV": 0.95, "hole_mass_mₑ": 0.51, "hole_masses_by_direction_mₑ": {"in the ab plane": 0.35, "along c": 12}, "hole_density_of_states_mass_mₑ": 2.3, "effective_density_of_valence_states_at_300_K_per_cm3": 8.7e+19, "valence_top_at": "Γ", "distance_to_the_next_valence_band_eV": 0.0}, "ground_state": {"method": "r²SCAN", "program": "dft", "energy_above_hull_meV_per_atom": 98, "magnetic_order": "none"}, "notes_on_the_results": {"notes": ["Two bands meet at the valence top, to within 5 meV.", "The remaining notes are on the crystal's structure and ground state.", "The crystal's relaxation moved far from the starting structure.", "Another structure of this formula, one built by analogy in space group P2_1/m, lies 49 meV per atom below the crystal."]}, "run_times": {"this_property": ["r²SCAN single point with band energies, 5 runs (6 atoms, 64 k-points): from 5 s (bands at 1 k-point) to 13 s (bands at 249 k-points) on 4 vCPUs (AMD EPYC), summing to 44 s.", "r²SCAN single point with band energies, 2 runs (6 atoms, 64 k-points, bands at 320 k-points): 7 s each on 16 vCPUs (AMD EPYC).", "BoltzTraP2, band interpolation and Boltzmann transport (6 atoms, 5 bands, 639 irreducible k-points): 25 s on 4 vCPUs (AMD EPYC).", "Together these used 8.3 vCPU-minutes."]}}